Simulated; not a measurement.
{"formula": "Ba2PtBi5", "space_group": "I4mm", "property": "orbital make-up of the electronic states", "method": {"name": "r²SCAN+rVV10, with Löwdin's projections of the states", "program": "our DFT code", "known_error": "In our tests on 61 crystals, our DFT code and VASP agreed within 0.05 eV on a centre and 1 point on a share nine times in ten, but another choice of orbitals often changes a share by 10 to 60% of itself, and typically moves a centre by 0.1 eV, or by 0.3 for an early metal's d and 0.7 for a metal's p."}, "notes": ["Our DFT code projects the states on free atoms' orbitals, made orthogonal by Löwdin's method, and our own script averages over energy, so counts and shares are approximate.", "A shell's centre is the mean energy of the middle 80% of its filled states, over all its element's atoms, and its marks are the means around their 10% and 90% points. Its count includes its share of the bonds, so a formally empty shell has one too.", "Energies are from the Fermi level, and states are counted down to −12 eV, or −17 for Ba 5p, Bi 6s and Bi 6p. A shell may have gaps between its marks, so its centre is a mean and needn't be a level. Weight in a distant band can pull a mark far out, and the centre too.", "Densities of states are of both spins, and are converged to about 5%, except beside narrow peaks and in dips. Those at the Fermi level are averaged over about 0.1 eV, so beside a steep edge they take in its tail.", "The rest of the states lies in shells that aren't named, such as most elements' outer s, or in no orbital, as between the atoms. Most metals' empty p shells aren't projected on, so their neighbours' counts and shares take in part of that weight.", "The empty d shell of Ba is projected on for the shares, and not for the counts.", "The d shell of Ba is wide enough to take in part of the neighbours' states, so its weight at the Fermi level can be too high.", "These states are calculated without spin–orbit coupling, which would split Ba 5p, Bi 6p and Pt 5d."], "structure": {"cell": {"a": 7.123, "c": 10.788}, "sites": [["Ba", "4b", 0, 0.5, 0], ["Pt", "2a", 0, 0, 0.1801], ["Bi", "2a", 0, 0, 0.4579], ["Bi", "8c", 0.2376, 0.2376, 0.7467]], "relaxed_in": "r²SCAN+rVV10", "starting_structure": "a calculated one from the Alexandria database"}, "values": {"filled_shells": {"Ba 5p": {"electrons_per_atom": 6.0, "centre_eV": -13.83, "lower_mark_eV": -14.0, "upper_mark_eV": -13.2}, "Pt 5d": {"electrons_per_atom": 9.1, "centre_eV": -3.12, "lower_mark_eV": -4.2, "upper_mark_eV": -1.6}, "Bi 6s": {"electrons_per_atom": 1.9, "centre_eV": -10.81, "lower_mark_eV": -12.2, "upper_mark_eV": -7.1}, "Bi 6p": {"electrons_per_atom": 3.6, "centre_eV": -2.4, "lower_mark_eV": -5.6, "upper_mark_eV": -0.6}}, "states_at_the_fermi_level_per_eV_per_atom": 0.38, "mean_states_per_eV_per_atom_in_ranges_from_the_fermi_level": {"−1.5 to 0 eV": 0.55, "−0.3 to 0 eV": 0.41, "0 to 0.3 eV": 0.41, "0 to 1.5 eV": 0.49}, "shares_at_the_fermi_level_percent": {"Bi 6p": 68, "Ba 5d": 17, "Pt 5d": 6, "Bi 6s": 5, "the rest": 5}, "states_at_the_fermi_level_per_eV_per_atom_of_its_element": {"Ba 5d": 0.25, "Pt 5d": 0.18, "Bi 6s": 0.028, "Bi 6p": 0.41}}, "ground_state": {"method": "r²SCAN+rVV10", "program": "our DFT code", "energy_above_hull_meV_per_atom": 129, "magnetic_order": "none"}, "notes_on_the_results": {"notes": ["Within 1.5 eV of the Fermi level the density of states, per eV and atom and averaged over about 0.1 eV, is highest (0.85) at the lower end of that range. Within 1.5 eV of the Fermi level it is lowest (0.38) at the Fermi level.", "The remaining notes are on the crystal's structure and ground state.", "Spin–orbit coupling takes the ground state's density of states at the Fermi level from 0.38 to 0.46 per eV per atom."]}, "run_times": {"this_property": ["Our DFT code, r²SCAN+rVV10 single point with density of states, 2 runs (8 atoms, 7×7×7 k-mesh, 12×12×12 k-mesh for the density of states): 42 to 44 s each on 16 vCPUs (AMD EPYC).", "Of these, the runs added for the analysis of the shells (methods run: r²SCAN+rVV10) used 12 vCPU-minutes.", "Of these, the runs added for the analysis of the Fermi level (methods run: r²SCAN+rVV10) used 11 vCPU-minutes.", "A calculation may also rest on runs that weren't added for it."]}}